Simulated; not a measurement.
{"formula": "ScTiRu2", "space_group": "P4/mmm", "property": "Mössbauer parameters", "of": {"nucleus": "99Ru"}, "method": {"name": "r²SCAN", "program": "dft", "known_error": "In our tests its isomer shifts missed 11 measured ones by 0.06 mm/s on average, of a range of 1.9."}, "notes": ["The parameters are for atoms at rest. Velocities are for the γ ray of 89.4 keV. The coupling is eQVzz, for the excited level's tabulated quadrupole moment Q of +231 mb (Stone, IAEA, INDC(NDS)-0833, 2021).", "The isomer shift is against Ru metal, from the density at the nucleus by a straight line that is fitted to the measured shifts of 11 sites. Four of those are complex ions, which we calculated in salts of our own choice. We haven't compared this nucleus's calculated couplings with measured ones."], "values": {"sites": {"Ru": {"isomer_shift_mm_per_s": -0.04, "quadrupole_coupling_mm_per_s": 0.03, "Vzz_1e21_V_per_m2": 0.44, "asymmetry": 0, "Vzz_axis": "along c (towards a neighbouring Ru)"}}}, "structure": {"cell": {"a": 3.116, "c": 6.31}, "sites": [["Sc", "1a", 0, 0, 0], ["Ti", "1b", 0, 0, 0.5], ["Ru", "2h", 0.5, 0.5, 0.2655]], "relaxed_in": "r²SCAN", "starting_structure": "a calculated one from the Open Quantum Materials Database"}, "ground_state": {"method": "r²SCAN", "program": "dft", "energy_above_hull_meV_per_atom": 0, "magnetic_order": "none"}, "notes_on_the_results": {"notes": ["By Löwdin's projections, Ru's d orbitals hold 7.52 electrons, and dxy + dx²−y² − (dxz + dyz)/2 − dz² is −0.01, with z along the axis of Vzz. These counts move charge from anions to cations, so they compare only between sites with like neighbours, and to about 0.03 electron. A positive imbalance makes Vzz more positive, but uneven p orbitals, which aren't counted, often outweigh it."]}, "run_times": {"this_property": ["r²SCAN single point with electric field gradients (4 atoms, 16,250 k-points): 14 s on 16 vCPUs (AMD EPYC).", "r²SCAN single point with electric field gradients (4 atoms, 6,084 k-points): 21 s on 4 vCPUs (AMD EPYC).", "r²SCAN single point (4 atoms, 3,388 k-points): 17 s on 4 vCPUs (AMD EPYC).", "Together these used 6.3 vCPU-minutes."]}}